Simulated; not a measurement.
{"formula": "BaSrCr2O8", "space_group": "R-3", "property": "Seebeck coefficient against doping and temperature", "of": {"carriers": "holes"}, "method": {"name": "Boltzmann equation at a constant relaxation time, on r²SCAN's bands with spin–orbit coupling", "program": "The DFT code and BoltzTraP2 26.3.1", "known_error": "In our only tests with gaps over 1 eV in r²SCAN, on three oxides and TiCoSb, whose gaps reach 2.2 eV, it fell short of all 14 measured coefficients, typically by a third."}, "notes": ["BoltzTraP2 interpolated the bands from 92 k-points that symmetry leaves distinct, and misses further points near the edges by about 2 meV.", "Each mass is that of one parabolic band with as many holes and the same conductivity or Seebeck coefficient.", "The values without an axis are for grains of all orientations side by side.", "While one sign of carrier conducts, the coefficient depends on how the relaxation time changes with energy, and not on its length. The second set of values has scattering in proportion to the density of states, which in doped crystals missed measurements by more, nearly always falling short, and sometimes had the wrong sign.", "Doping only moves the Fermi level in the static crystal's bands, which is crude at 10²¹ per cm³. Phonon drag and polarons are left out, and whether the crystal can be so doped or so heated isn't calculated.", "The remaining notes are on the crystal's structure and ground state.", "In a chromate or an alkali metal's vanadate, the gap in r²SCAN can be too wide, as four were by 15 to 23% in our tests."], "caution": "Some of these results are doubtful; see the notes after them.", "values": {"net_doping_per_cm3": [1e+18, 1e+19, 1e+20, 1e+21], "seebeck_coefficient_microvolt_per_K": {"300 K": [783, 584, 387, 195], "600 K": [852, 654, 456, 258], "900 K": [888, 689, 491, 293]}, "seebeck_coefficient_with_scattering_by_density_of_states_microvolt_per_K": {"300 K": [716, 518, 321, 135], "600 K": [809, 611, 413, 218], "900 K": [859, 661, 462, 266]}, "seebeck_coefficient_by_axis_microvolt_per_K": {"a": {"300 K": [788, 590, 392, 200], "600 K": [857, 659, 461, 263], "900 K": [891, 693, 495, 296]}, "c": {"300 K": [777, 578, 381, 189], "600 K": [847, 649, 450, 253], "900 K": [884, 685, 487, 289]}}, "conductivity_over_relaxation_time_1e18_per_ohm_m_s": {"300 K": [0.0054, 0.054, 0.54, 4.9], "600 K": [0.0031, 0.031, 0.31, 3.0], "900 K": [0.0022, 0.022, 0.22, 2.1]}, "conductivity_over_relaxation_time_by_axis_1e18_per_ohm_m_s": {"a": {"300 K": [0.0041, 0.041, 0.41, 3.8], "600 K": [0.0025, 0.025, 0.25, 2.3], "900 K": [0.0018, 0.018, 0.18, 1.7]}, "c": {"300 K": [0.0081, 0.081, 0.8, 7.2], "600 K": [0.0045, 0.045, 0.44, 4.2], "900 K": [0.003, 0.03, 0.3, 2.9]}}, "fermi_level_below_the_valence_band_top_eV": {"300 K": [-0.18, -0.12, -0.06, 0.01], "600 K": [-0.42, -0.3, -0.18, -0.06], "900 K": [-0.68, -0.5, -0.32, -0.14]}, "conductivity_mass_in_electron_masses": {"300 K": [5.2, 5.2, 5.2, 5.7], "600 K": [9.0, 9.0, 9.0, 9.5], "900 K": [13, 13, 13, 13]}, "seebeck_mass_in_electron_masses": {"300 K": [9.4, 9.4, 9.4, 9.2], "600 K": [8.1, 8.1, 8.0, 7.8], "900 K": [7.1, 7.1, 7.0, 6.9]}, "highest_power_factor_over_relaxation_time_1e10_W_per_m_K2_s": {"300 K": 19, "600 K": 20, "900 K": 18}, "doping_at_that_power_factor_per_cm3": {"300 K": 1e+21, "600 K": 1e+21, "900 K": 1e+21}, "seebeck_coefficient_at_that_power_factor_microvolt_per_K": {"300 K": 195, "600 K": 258, "900 K": 293}, "gap_of_these_bands_eV": 3.4}, "structure": {"cell": {"a": 5.318, "c": 22.486}, "sites": [["Ba", "3a", 0, 0, 0], ["Sr", "3b", 0, 0, 0.5], ["Cr", "6c", 0, 0, 0.2553], ["O", "6c", 0, 0, 0.3279], ["O", "18f", 0.021, 0.3977, 0.4342]], "relaxed_in": "r²SCAN", "starting_structure": "a calculated one from the Alexandria database"}, "ground_state": {"method": "r²SCAN", "program": "dft", "energy_above_hull_meV_per_atom": 47, "magnetic_order": "none"}, "notes_on_the_results": {"notes": ["The holes are so heavy that they may hop rather than move in bands, which the calculation assumes.", "The bands have a gap of 3.40 eV, against a gap of 3.41 eV without spin–orbit coupling.", "Within 0.3 eV of their top, the valence bands have maxima at the zone-boundary point k = (0, 0.5, 1) (3 valleys), at Γ (one valley, 0.02 eV lower), at Γ (one valley, 0.04 eV lower), at a point near k = (0.25, 0.2, 1.48) (6 valleys, 0.09 eV lower) and further off at other points. Here k is in the reciprocal axes of the conventional cell. Valleys with a barrier of under 15 meV between them count as one.", "The highest power factor is sought among the dopings of 10¹⁷ to 10²¹ per cm³ that give the coefficient the carriers' own sign, and leave the Fermi level within 0.5 eV of the gap. At 300, 600 and 900 K it is still rising at one of those limits."]}, "run_times": {"this_property": ["r²SCAN+SOC single point with band energies, 2 runs (12 atoms, 49 k-points): 17 s (bands at 35 k-points) and 28 s (bands at 93 k-points) on 16 vCPUs (Intel Xeon).", "BoltzTraP2, band interpolation and Boltzmann transport (12 atoms, 12 bands, 92 irreducible k-points): 7 s on 4 vCPUs (AMD EPYC).", "BoltzTraP2, band interpolation and search for valleys (12 atoms, 12 bands, 92 irreducible k-points): 3 s on 4 vCPUs (AMD EPYC).", "Together these used 13 vCPU-minutes."]}}